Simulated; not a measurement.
{"stack_from_the_bottom_up": "Rh(111) | NiAl(110)", "subject": "The electrical resistance and the adhesion of a clean, sharp join of two conductors, as at the floor of a via in a chip's wiring.", "series": ["Sharp joins with Rh(111) (what changes is the other conductor, and with it the match of the lattices)", "Sharp joins with NiAl(110) (what changes is the other conductor, and with it the match of the lattices)"], "method": {"structure": "Plane-wave PAW r²SCAN in our DFT code, at 0 K, with a smooth cutoff centred on 480 eV and no spin–orbit coupling. The slab has 135 atoms and 81 Å², with vacuum beyond it and a dipole correction. Its crystals share one plane lattice, at which each bulk was relaxed along the normal. Each lead's outer planes keep that bulk's spacing, and the upper ones move as one block. The rest was relaxed with 10 k-points in the plane and 0.2 eV of Gaussian smearing, without spin.", "search": "The learned potentials PET-MAD-XS and PET-MAD proposed forms, in 360 relaxations and short anneals. Those varied each crystal's translation and twin, and the number of each lead's atoms at its face (by whole formula units), which come from or go to its bulk. 2 of 2 independent searches ended within 0.01 J/m² of PET-MAD's lowest. r²SCAN relaxed 2 forms, and the lowest that kept both leads' crystals whole is given. The faces, their terminations and orientation, and the repeat were chosen, and not searched. The interfaces were kept sharp, so mixing and reaction weren't tried.", "resistance": "Landauer transmission at zero bias between two semi-infinite perfect crystals, from plane-wave PAW DFT in our DFT code, in r²SCAN, PBEsol and LAK (the meta-GGA of Lebeda, Aschebrock and Kümmel), all on one structure. The junction's potential comes from a slab of 270 atoms, with about 15 Å or more of each crystal, k-points that span 38 Å or more, a Gaussian smearing of 0.1 eV and no search for lower electronic states. Each crystal's potential comes from a bulk run of its own. The plane waves fade out smoothly around 480 eV in r²SCAN, 360 eV in PBEsol and 570 eV in LAK. The conductance per area, G, is averaged over the electrons' energies at 300 K, with the atoms at rest, and is summed over 58 inequivalent k-points in r²SCAN, on a fixed mesh of 14×8. With G₁ and G₂ the perfect crystals' ballistic conductances, the specific resistance is 1/G − (1/G₁ + 1/G₂)/2, a formula that takes the arriving electrons' directions to be randomised. 1 fΩ m² is 10⁻¹⁵ Ω m².", "adhesion": "The work of adhesion parts two materials. A bare lead is left with a perfect, pure face, for which any atoms come from or go to its bulk. Each half keeps the stack's plane lattice, and was shaken and relaxed by r²SCAN, with no search for reconstructions. The energies are single points with 22 k-points and 0.15 eV of smearing, extrapolated to none, each with a search for lower electronic states, which tries other magnetic orders in r²SCAN only. PBEsol and RPBE use r²SCAN's structures, scaled evenly to their own mean volume of the two leads."}, "checks_and_errors": {"resistance": "This method missed its lab check. On sharp joins of 27 pairs of elemental metals, the main method differed from the resistances measured in cold, mostly sputtered multilayers by a factor of 1.8 on average, with 16 too high, and several off by over threefold. A magnet counted by a quarter of the sum of its two spins' resistances. Without the 4 pairs that mix most in those samples the mean factor was 1.6. Where two pairs' measurements differ by over 75%, it ordered them rightly 83% of the time. Through a layer of h-BN it was many orders of magnitude under the one measurement, whose transferred sheet may not have been in clean contact. We found no usable measurement for a conducting liner, a residue or a compound's join. As a second code, SIESTA with TBtrans repeated 88 of our smaller junctions in PBEsol, on the same structures and by the same formula. Of those, 53 had a liner or residue, and 81 were drawn at random. It gave no result on 2 more. It hadn't finished 2 more. Our DFT code's whole resistance differed from SIESTA's by a median 1.9%, and by at most 17%.", "adhesion": "Works of adhesion missed our lab check, on 12 similar pairs, nearly all with Cu. Clean cells at 0 K differed from the measurements, most of which were made hot, by 99% of their size on average (10 too high).", "our_tests_of_these_stacks": "In 12 stacks, longer leads with refined k-points moved the resistance by under 4%, but by 9% through graphene. In eight, denser k-points moved the work by under 1%. Relaxing 4 Å more of each lead moved the work by up to 3%, and the resistance by up to 4% in six joins and by 5, 9 and 21% through three crystalline films. In 12 joins drawn at random, a search of twice the effort from another seed found a form over 0.01 J/m² lower once, by 0.02 J/m². Another orientation can change both values far more. ", "limits": "A real join is often rough, mixed or contaminated. A small repeat has no widely spaced misfit dislocations, and fixes the crystals' orientation and strain."}, "layers_in_r²SCAN": {"lower Rh": {"crystal": "fcc", "surface_cells": 13, "principal_strains_in_the_plane_percent": [0.7, -0.8], "strain_along_the_normal_percent": 0.0}, "upper NiAl": {"crystal": "CsCl type", "surface_cells": 7, "principal_strains_in_the_plane_percent": [0.8, -0.7], "strain_along_the_normal_percent": -0.2, "least_angle_between_its_closest_rows_and_those_of_the_crystal_below_deg": 0}, "atoms_added_to_the_lower_and_the_upper_lead's_perfect_face": [0, 0]}, "resistance": {"by_method": {"r²SCAN": {"specific_resistance_fOhm_m2": 0.643, "conductance_per_fOhm_m2": 0.7383, "perfect_crystal's_ballistic_conductance_per_fOhm_m2": {"lower Rh": 2.21, "upper NiAl": 1.03}, "percent_of_channels_reflected": {"lower Rh": 66.6, "upper NiAl": 28.3}, "percent_that_must_reflect_for_want_of_a_channel_at_the_same_wavevector_of_this_cell": {"lower Rh": 53.0, "upper NiAl": 0.0}, "change_in_the_resistance_on_every_other_k_point_percent": 1.1}, "PBEsol": {"specific_resistance_fOhm_m2": 0.646, "conductance_per_fOhm_m2": 0.7371, "perfect_crystal's_ballistic_conductance_per_fOhm_m2": {"lower Rh": 2.2, "upper NiAl": 1.04}, "percent_of_channels_reflected": {"lower Rh": 66.5, "upper NiAl": 28.8}, "percent_that_must_reflect_for_want_of_a_channel_at_the_same_wavevector_of_this_cell": {"lower Rh": 53.0, "upper NiAl": 0.0}, "change_in_the_resistance_on_every_other_k_point_percent": 0.7}, "LAK": {"specific_resistance_fOhm_m2": 0.644, "conductance_per_fOhm_m2": 0.7376, "perfect_crystal's_ballistic_conductance_per_fOhm_m2": {"lower Rh": 2.23, "upper NiAl": 1.03}, "percent_of_channels_reflected": {"lower Rh": 66.9, "upper NiAl": 28.1}, "percent_that_must_reflect_for_want_of_a_channel_at_the_same_wavevector_of_this_cell": {"lower Rh": 54.0, "upper NiAl": 0.0}, "change_in_the_resistance_on_every_other_k_point_percent": 0.0}}, "range_across_methods_as_percent_of_their_mean": 0.5, "what_it_adds_to_a_via_of_10_by_10_nm_in_r²SCAN_ohm": 6.43, "specific_resistance_if_the_join_scattered_every_electron_at_random_from_r²SCAN's_leads_fOhm_m2": 0.712}, "adhesion": {"lower Rh | upper NiAl": {"work_of_adhesion_J_m2": {"r²SCAN": 4.13, "PBEsol": 4.35, "RPBE": 3.41}, "work_functions_of_the_parted_faces_in_r²SCAN_eV": {"lower half": 5.14, "upper half": 4.85}}}, "with_copper_for_comparison": {"Cu(111) | Rh(111)": {"specific_resistance_fOhm_m2": {"r²SCAN": 0.422, "PBEsol": 0.427, "LAK": 0.418}, "work_of_adhesion_J_m2": {"r²SCAN": 3.27, "PBEsol": 3.48, "RPBE": 2.46}}, "Cu(111) | NiAl(110)": {"specific_resistance_fOhm_m2": {"r²SCAN": 0.364, "PBEsol": 0.358, "LAK": 0.374}, "work_of_adhesion_J_m2": {"r²SCAN": 2.78, "PBEsol": 2.93, "RPBE": 2.12}}}, "bonds_and_charges_in_r²SCAN": {"lower Rh | upper NiAl": {"spacing_of_the_two_first_layers_A": 2.13, "their_ranges_of_heights_A": [0.14, 0.19], "pairs_of_the_two_materials": {"Rh-Al": {"shortest_A": 2.45, "within_3.16_A": {"per_nm2": 25.8, "mean_A": 2.63}}, "Rh-Ni": {"shortest_A": 2.53, "within_3.26_A": {"per_nm2": 27.1, "mean_A": 2.74}}}, "atoms_at_the_interface": {"lower Rh": {"Rh": {"atoms": 13, "mean_bader_charge_e": -0.42, "mean_hirshfeld_moment_muB": -0.01}}, "upper NiAl": {"Ni": {"atoms": 7, "mean_bader_charge_e": -1.36, "mean_hirshfeld_moment_muB": 0.0}, "Al": {"atoms": 7, "mean_bader_charge_e": 2.03, "mean_hirshfeld_moment_muB": 0.0}}}}, "the leads' deeper relaxed planes": {"lower Rh": {"Rh": {"atoms": 26, "mean_bader_charge_e": 0.0, "mean_hirshfeld_moment_muB": -0.05}}, "upper NiAl": {"Ni": {"atoms": 14, "mean_bader_charge_e": -1.89, "mean_hirshfeld_moment_muB": 0.0}, "Al": {"atoms": 14, "mean_bader_charge_e": 1.95, "mean_hirshfeld_moment_muB": 0.0}}}, "net_bader_charge_e_per_nm2": {"lower Rh": -6.7, "upper NiAl": 6.7}}, "notes": ["r²SCAN found moments of up to 0.3 μB in the stack and 0.4 μB in the lower half, counting the slab's far faces. The other methods' single points lost them, so those moments may be an artefact of r²SCAN."], "structure": {"about": "The relaxed slab. Its first 26 atoms and its next 28 are perfect crystal, which the lower and the upper lead continue.", "cell_A": [[7.0626, 0.0, 0.0], [2.4388, 11.5049, 0.0], [0.0, 0.0, 32.0]], "atoms_A": [["Rh", 3.022, 4.722, 8.695], ["Rh", 2.499, 7.377, 8.695], ["Rh", 9.038, 10.032, 8.695], ["Rh", 6.075, 1.182, 8.695], ["Rh", 5.551, 3.837, 8.695], ["Rh", 5.028, 6.492, 8.695], ["Rh", 4.504, 9.147, 8.695], ["Rh", 1.541, 0.297, 8.695], ["Rh", 1.017, 2.952, 8.695], ["Rh", 7.556, 5.607, 8.695], ["Rh", 7.033, 8.262, 8.695], ["Rh", 6.509, 10.917, 8.695], ["Rh", 3.546, 2.067, 8.695], ["Rh", 2.012, 5.902, 6.5], ["Rh", 8.551, 8.557, 6.5], ["Rh", 8.028, 11.212, 6.5], ["Rh", 5.065, 2.362, 6.5], ["Rh", 4.541, 5.017, 6.5], ["Rh", 4.018, 7.672, 6.5], ["Rh", 3.494, 10.327, 6.5], ["Rh", 0.531, 1.477, 6.5], ["Rh", 7.07, 4.132, 6.5], ["Rh", 6.546, 6.787, 6.5], ["Rh", 6.023, 9.442, 6.5], ["Rh", 3.06, 0.592, 6.5], ["Rh", 2.536, 3.247, 6.5], ["Ni", 6.415, 3.535, 23.448], ["Ni", 4.085, 6.822, 23.448], ["Ni", 8.817, 10.109, 23.448], ["Ni", 4.049, 1.891, 23.448], ["Ni", 1.719, 5.178, 23.448], ["Ni", 6.451, 8.465, 23.448], ["Ni", 1.682, 0.248, 23.448], ["Al", 6.433, 6.0, 23.448], ["Al", 4.103, 9.287, 23.448], ["Al", 6.397, 1.069, 23.448], ["Al", 4.067, 4.356, 23.448], ["Al", 1.737, 7.644, 23.448], ["Al", 6.469, 10.931, 23.448], ["Al", 1.7, 2.713, 23.448], ["Ni", 5.25, 5.178, 25.469], ["Ni", 2.92, 8.465, 25.469], ["Ni", 5.214, 0.248, 25.469], ["Ni", 2.884, 3.535, 25.469], ["Ni", 7.616, 6.822, 25.469], ["Ni", 5.286, 10.109, 25.469], ["Ni", 0.517, 1.891, 25.469], ["Al", 5.268, 7.644, 25.469], ["Al", 2.938, 10.931, 25.469], ["Al", 5.232, 2.713, 25.469], ["Al", 2.902, 6.0, 25.469], ["Al", 7.634, 9.287, 25.469], ["Al", 2.865, 1.069, 25.469], ["Al", 7.598, 4.356, 25.469], ["Rh", 6.086, 1.199, 15.292], ["Rh", 5.577, 3.888, 15.233], ["Rh", 4.975, 6.463, 15.223], ["Rh", 4.458, 9.133, 15.289], ["Rh", 1.529, 0.323, 15.355], ["Rh", 1.045, 2.964, 15.259], ["Rh", 7.545, 5.637, 15.222], ["Rh", 6.973, 8.222, 15.276], ["Rh", 6.486, 10.916, 15.304], ["Rh", 3.565, 2.125, 15.288], ["Rh", 3.018, 4.714, 15.218], ["Rh", 2.454, 7.379, 15.258], ["Rh", 8.994, 10.017, 15.346], ["Rh", 5.063, 2.354, 13.068], ["Rh", 4.511, 5.003, 13.015], ["Rh", 3.979, 7.676, 13.069], ["Rh", 3.469, 10.329, 13.081], ["Rh", 0.517, 1.467, 13.077], ["Rh", 7.064, 4.125, 13.045], ["Rh", 6.503, 6.781, 13.026], ["Rh", 5.989, 9.444, 13.098], ["Rh", 3.05, 0.587, 13.088], ["Rh", 2.518, 3.234, 13.031], ["Rh", 1.988, 5.9, 13.048], ["Rh", 8.512, 8.56, 13.052], ["Rh", 8.006, 11.209, 13.107], ["Rh", 4.04, 3.53, 10.854], ["Rh", 3.505, 6.2, 10.859], ["Rh", 2.975, 8.858, 10.869], ["Rh", 0.022, 0.0, 10.877], ["Rh", 6.569, 2.648, 10.861], ["Rh", 6.038, 5.306, 10.851], ["Rh", 5.506, 7.977, 10.87], ["Rh", 4.984, 10.625, 10.874], ["Rh", 2.034, 1.762, 10.866], ["Rh", 1.508, 4.422, 10.853], ["Rh", 8.034, 7.085, 10.86], ["Rh", 7.513, 9.745, 10.878], ["Rh", 4.558, 0.882, 10.871], ["Ni", 5.258, 10.157, 17.492], ["Ni", 0.501, 1.825, 17.468], ["Ni", 5.258, 5.182, 17.438], ["Ni", 2.932, 8.539, 17.455], ["Ni", 5.216, 0.22, 17.502], ["Ni", 2.84, 3.483, 17.443], ["Ni", 7.669, 6.879, 17.433], ["Al", 2.865, 1.036, 17.375], ["Al", 7.566, 4.326, 17.313], ["Al", 5.305, 7.7, 17.324], ["Al", 2.927, 10.935, 17.417], ["Al", 5.195, 2.658, 17.318], ["Al", 2.93, 6.02, 17.319], ["Al", 7.627, 9.33, 17.373], ["Ni", 1.677, 0.257, 19.445], ["Ni", 6.388, 3.539, 19.359], ["Ni", 4.114, 6.82, 19.358], ["Ni", 8.815, 10.1, 19.444], ["Ni", 4.029, 1.906, 19.406], ["Ni", 1.719, 5.178, 19.34], ["Ni", 6.47, 8.455, 19.404], ["Al", 1.677, 2.713, 19.412], ["Al", 6.45, 6.003, 19.381], ["Al", 4.114, 9.287, 19.437], ["Al", 6.381, 1.072, 19.44], ["Al", 4.055, 4.356, 19.381], ["Al", 1.762, 7.645, 19.409], ["Al", 6.465, 10.932, 19.447], ["Ni", 0.517, 1.895, 21.439], ["Ni", 5.251, 5.178, 21.421], ["Ni", 2.919, 8.462, 21.437], ["Ni", 5.212, 0.248, 21.449], ["Ni", 2.883, 3.542, 21.427], ["Ni", 7.619, 6.815, 21.426], ["Ni", 5.284, 10.11, 21.448], ["Al", 7.597, 4.358, 21.408], ["Al", 5.27, 7.638, 21.423], ["Al", 2.936, 10.931, 21.446], ["Al", 5.23, 2.72, 21.424], ["Al", 2.905, 5.999, 21.407], ["Al", 7.631, 9.28, 21.44], ["Al", 2.866, 1.077, 21.44]]}, "run_times": ["r²SCAN relaxation of a bulk crystal, in our DFT code (1 atoms): 11 s on 16 vCPUs (AMD EPYC).", "r²SCAN relaxation of a bulk crystal, in our DFT code (2 atoms): 6 s on 8 vCPUs (AMD EPYC).", "r²SCAN relaxation of the bulk crystals on their common plane lattice, in our DFT code (1 atoms): 77 s on 16 vCPUs (AMD EPYC).", "search for the stack's forms with the learned potentials PET-MAD-XS and PET-MAD, 2 runs (135 atoms): 545 to 743 s each on 16 vCPUs (AMD EPYC).", "r²SCAN relaxation of the stack, in our DFT code, 2 runs (135 atoms): 23 to 30 s each on one H200.", "r²SCAN single point, in our DFT code, 3 runs (65 to 135 atoms): 27 to 131 s each on one H200.", "r²SCAN relaxation of one of the parted halves, in our DFT code, 2 runs (65 to 70 atoms): 10 to 14 s each on one H200.", "PBEsol relaxation of a bulk crystal, in our DFT code (1 atoms): 10 s on 16 vCPUs (AMD EPYC).", "PBEsol relaxation of a bulk crystal, in our DFT code (2 atoms): 8 s on 8 vCPUs (AMD EPYC).", "PBEsol single point, in our DFT code, 2 runs (65 to 70 atoms): 298 to 327 s each on 16 vCPUs (AMD EPYC).", "RPBE relaxation of a bulk crystal, in our DFT code (1 atoms): 8 s on 16 vCPUs (AMD EPYC).", "RPBE relaxation of a bulk crystal, in our DFT code (2 atoms): 11 s on 8 vCPUs (AMD EPYC).", "RPBE single point, in our DFT code, 2 runs (65 to 70 atoms): 309 to 448 s each on 16 vCPUs (AMD EPYC).", "PBEsol single point, in our DFT code (135 atoms): 27 s on one H200.", "RPBE single point, in our DFT code (135 atoms): 29 s on one H200.", "r²SCAN transmission in our DFT code (270 atoms): 127 s on one H200.", "PBEsol transmission in our DFT code (270 atoms): 114 s on one H200.", "LAK transmission in our DFT code (270 atoms): 285 s on one H200."]}